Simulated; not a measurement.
{"formula": "C16H12ClFN2", "space_group": "P-1", "property": "electric field gradients and quadrupole couplings", "method": {"name": "r²SCAN+rVV10", "program": "dft", "known_error": "In our tests on 74 crystals, 83 quadrupole couplings of various elements lay typically 10% from the measured ones, and within 25% four times in five, though small ones can be far off."}, "notes": ["The gradients are for atoms at rest. Vzz is the tensor's principal value of largest size. A coupling is the size of eQVzz/h, for the isotope's tabulated quadrupole moment Q (Stone, IAEA, INDC(NDS)-0833, 2021). A site's number counts its element's sites in the structure's order.", "Our tests had no ²H, and no ¹⁴N in a molecule. Where water or a CH₃, NH₃ or NH₄ group turns, a measured coupling is an average, and can be far smaller."], "caution": "The crystal's structure or ground state is in some doubt; see the notes after the results.", "values": {"sites": {"C1": {"Vzz_1e21_V_per_m2": 2.83, "asymmetry": 0.3}, "C2": {"Vzz_1e21_V_per_m2": 2.72, "asymmetry": 0.11}, "C3": {"Vzz_1e21_V_per_m2": 2.45, "asymmetry": 0.47}, "C4": {"Vzz_1e21_V_per_m2": -2.85, "asymmetry": 0.46}, "C5": {"Vzz_1e21_V_per_m2": 3.42, "asymmetry": 0.09}, "C6": {"Vzz_1e21_V_per_m2": 3.04, "asymmetry": 0.16}, "C7": {"Vzz_1e21_V_per_m2": -2.48, "asymmetry": 0.78}, "C8": {"Vzz_1e21_V_per_m2": 2.47, "asymmetry": 0.14}, "C9": {"Vzz_1e21_V_per_m2": 2.33, "asymmetry": 0.68}, "C10": {"Vzz_1e21_V_per_m2": 1.61, "asymmetry": 0.28}, "C11": {"Vzz_1e21_V_per_m2": 4.65, "asymmetry": 0.71}, "C12": {"Vzz_1e21_V_per_m2": 3.34, "asymmetry": 0.1}, "C13": {"Vzz_1e21_V_per_m2": 2.84, "asymmetry": 0.3}, "C14": {"Vzz_1e21_V_per_m2": 1.55, "asymmetry": 0.22}, "C15": {"Vzz_1e21_V_per_m2": -2.59, "asymmetry": 0.68}, "C16": {"Vzz_1e21_V_per_m2": 2.46, "asymmetry": 0.1}, "H1": {"Vzz_1e21_V_per_m2": 2.87, "asymmetry": 0.07, "isotope": "2H", "quadrupole_coupling_size_MHz": 0.198, "highest_NQR_line_MHz": 0.152}, "H2": {"Vzz_1e21_V_per_m2": 2.84, "asymmetry": 0.07, "isotope": "2H", "quadrupole_coupling_size_MHz": 0.196, "highest_NQR_line_MHz": 0.151}, "H3": {"Vzz_1e21_V_per_m2": 2.9, "asymmetry": 0.06, "isotope": "2H", "quadrupole_coupling_size_MHz": 0.2, "highest_NQR_line_MHz": 0.153}, "H4": {"Vzz_1e21_V_per_m2": 2.91, "asymmetry": 0.09, "isotope": "2H", "quadrupole_coupling_size_MHz": 0.201, "highest_NQR_line_MHz": 0.155}, "H5": {"Vzz_1e21_V_per_m2": 2.62, "asymmetry": 0.05, "isotope": "2H", "quadrupole_coupling_size_MHz": 0.181, "highest_NQR_line_MHz": 0.138}, "H6": {"Vzz_1e21_V_per_m2": 2.68, "asymmetry": 0.06, "isotope": "2H", "quadrupole_coupling_size_MHz": 0.185, "highest_NQR_line_MHz": 0.142}, "H7": {"Vzz_1e21_V_per_m2": 2.82, "asymmetry": 0.04, "isotope": "2H", "quadrupole_coupling_size_MHz": 0.195, "highest_NQR_line_MHz": 0.148}, "H8": {"Vzz_1e21_V_per_m2": 2.93, "asymmetry": 0.1, "isotope": "2H", "quadrupole_coupling_size_MHz": 0.203, "highest_NQR_line_MHz": 0.157}, "H9": {"Vzz_1e21_V_per_m2": 2.9, "asymmetry": 0.07, "isotope": "2H", "quadrupole_coupling_size_MHz": 0.2, "highest_NQR_line_MHz": 0.154}, "H10": {"Vzz_1e21_V_per_m2": 2.84, "asymmetry": 0.05, "isotope": "2H", "quadrupole_coupling_size_MHz": 0.196, "highest_NQR_line_MHz": 0.15}, "H11": {"Vzz_1e21_V_per_m2": 3.31, "asymmetry": 0.24, "isotope": "2H", "quadrupole_coupling_size_MHz": 0.229, "highest_NQR_line_MHz": 0.185}, "H12": {"Vzz_1e21_V_per_m2": 2.89, "asymmetry": 0.06, "isotope": "2H", "quadrupole_coupling_size_MHz": 0.2, "highest_NQR_line_MHz": 0.153}, "N1": {"Vzz_1e21_V_per_m2": -8.67, "asymmetry": 0.06, "isotope": "14N", "quadrupole_coupling_size_MHz": 4.28, "highest_NQR_line_MHz": 3.28}, "N2": {"Vzz_1e21_V_per_m2": -10.7, "asymmetry": 0.24, "isotope": "14N", "quadrupole_coupling_size_MHz": 5.27, "highest_NQR_line_MHz": 4.26}, "Cl": {"Vzz_1e21_V_per_m2": 33.6, "asymmetry": 0.21, "Vzz_axis": "towards a neighbouring C", "isotope": "35Cl", "quadrupole_coupling_size_MHz": 66.3, "highest_NQR_line_MHz": 33.4}, "F": {"Vzz_1e21_V_per_m2": 27.4, "asymmetry": 0.12}}}, "structure": {"cell": {"a": 7.267, "b": 8.782, "c": 11.345, "alpha": 68.79, "beta": 74.91, "gamma": 76.15}, "sites": [["C", "2i", 0.0012, 0.0876, 0.1084], ["C", "2i", 0.0257, 0.7605, 0.991], ["C", "2i", 0.0942, 0.4709, 0.8333], ["C", "2i", 0.1018, 0.4674, 0.1767], ["C", "2i", 0.1276, 0.3222, 0.9278], ["C", "2i", 0.1544, 0.9886, 0.8187], ["C", "2i", 0.2159, 0.6868, 0.013], ["C", "2i", 0.2107, 0.8365, 0.3878], ["C", "2i", 0.2551, 0.5631, 0.7446], ["C", "2i", 0.2911, 0.7283, 0.3173], ["C", "2i", 0.3216, 0.861, 0.4597], ["C", "2i", 0.3422, 0.9168, 0.8419], ["C", "2i", 0.3732, 0.7679, 0.9372], ["C", "2i", 0.4103, 0.3263, 0.6079], ["C", "2i", 0.4818, 0.6434, 0.3187], ["C", "2i", 0.4907, 0.2183, 0.5369], ["H", "2i", 0.0636, 0.9008, 0.3884], ["H", "2i", 0.1463, 0.032, 0.1253], ["H", "2i", 0.1348, 0.1056, 0.7425], ["H", "2i", 0.2055, 0.7066, 0.2614], ["H", "2i", 0.2278, 0.6094, 0.6462], ["H", "2i", 0.2496, 0.6739, 0.769], ["H", "2i", 0.2754, 0.267, 0.9385], ["H", "2i", 0.2634, 0.3893, 0.6036], ["H", "2i", 0.4086, 0.1972, 0.4788], ["H", "2i", 0.4629, 0.9791, 0.7827], ["H", "2i", 0.4693, 0.5129, 0.2034], ["H", "2i", 0.5169, 0.7075, 0.9538], ["N", "2i", 0.2492, 0.5391, 0.1069], ["N", "2i", 0.444, 0.467, 0.7484], ["Cl", "2i", 0.1544, 0.2783, 0.2952], ["F", "2i", 0.2411, 0.9641, 0.5313]], "relaxed_in": "r²SCAN+rVV10", "starting_structure": "a measured one from the Crystallography Open Database"}, "ground_state": {"method": "r²SCAN+rVV10", "program": "dft", "energy_above_hull_meV_per_atom": 269, "magnetic_order": "none"}, "notes_on_the_results": {"notes": ["By Löwdin's projections, Cl's p orbital along the axis of Vzz holds 1.28 electrons, and the two across it 1.93 each on average. These counts move charge from anions to cations, so they compare only between sites with like neighbours, and to about 0.03 electron. In our tests such counts followed large changes of a gradient, but not always those of about 10%.", "The remaining notes are on the crystal's structure and ground state.", "In our tests on crystals of molecules, so narrow a gap in r²SCAN+rVV10 was typically 25 to 40% narrower than HSE06's, which may itself be too narrow."]}, "run_times": {"this_property": ["r²SCAN+rVV10 single point with electric field gradients (64 atoms, 60 k-points): 33 s on 16 vCPUs (Intel Xeon).", "r²SCAN+rVV10 single point (64 atoms, 60 k-points): 36 s on 16 vCPUs (Intel Xeon).", "Together these used 18 vCPU-minutes."]}}